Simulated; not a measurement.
{"series": "Guests making the same hops into vacancies of amorphous Ta₇₅Si₂₅, in which only the guest changes", "guest": "In", "host": "amorphous Ta₇₅Si₂₅", "what": "One In atom on a site of Ta, hopping into a vacancy of that site's element beside it. A real glass needn't diffuse by vacancies, which can close up, above all when it's warm.", "method": "Plane-wave PAW DFT in our DFT code, in neutral cells at the host's own lattice, with a Gaussian smearing of 0.1 eV and no vibrational terms. r²SCAN relaxed the atoms to about 0.025 eV/Å, and ran climbing-image elastic bands to 0.06, at the one k-point (¼, ¼, ¼) and without the program's default test that a top has only one unstable direction. Its energies are single points with a search for lower electronic states, on a shifted 2×2×2 mesh, with a smooth cutoff centred on 510 eV, and are extrapolated to no smearing. PBEsol and RPBE have the same structures, scaled to the host's volume in that functional, with no relaxation or search of their own, so a very low barrier can come out negative. They start from r²SCAN's state, or for a foreign guest from V to Ni afresh, with a moment on it.", "search": "The learned potential PET-MAD-S 1.6 tried 24 random vacancies, each with up to three of its nearest like atoms. 19 stayed open at both ends of a hop with a barrier, and each took its easiest such hop. r²SCAN ran 12 of them for the host's own atom, and these are among those that it confirmed. So they aren't a fair sample of all its sites, and probably favour that atom over a guest. A guest starts from that atom's band. The potential also relaxed three bowed paths for it, and r²SCAN ran the lowest that went another way, if that was about as low. Other neighbours' hops, and the vacancy's way back round the guest, weren't tried.", "definitions": "The substitution energy is that of exchanging a host atom for the guest, with both elements as reservoirs. It and the binding count from any lower state to which the host relaxed once its atom was put back (host_settled_by_eV). A vacancy's formation energy is against its own element too. The binding is positive where the guest makes the vacancy cheaper to form. The barrier is the path's top over its start. The activation over the host's own atom is the guest's barrier, less that atom's on the same hop and less the binding. An element's reference is its crystal, relaxed in each functional: body-centred tetragonal In; body-centred cubic Ta. A rate is (kT/h) exp(−barrier/kT), with that prefactor assumed, for a guest that is already at the start. It ignores the hop back, and so is no rate of diffusion. Neighbours lie within 0.45 Å of the sum of the two covalent radii. Charges and volumes are Bader's, and are null where the program warned of unstable basins at or beside the guest, and for Be, whose charges proved erratic. Moments are Hirshfeld's, and in a host that is otherwise no magnet a small one on the cell alone may be an artefact. atoms_near lists those within 3.6 Å of the guest, by their x, y and z from it in Å. band is at the one k-point, and gives each image's distance of the guest from its start in Å, and its energy in eV. Of the other bands, an unfinished one was usually stopped as too high, so its top is no saddle, and one to no well ends under 0.05 eV below its top. band's_warnings are the program's own codes. estimated_change_at_a_relaxed_volume_eV comes from the pressures and the bulk modulus, and isn't included in any value.", "lab_check": "This sort of host hasn't been checked. In metallic glasses, changes between guests in the main method's mean activation over the host's own atom missed those in measured activation energies of diffusion by 105% of their size.", "known_errors": "Sites differ, and one guest's barriers in one host scatter by a median 60% of their mean. A missed path leaves a barrier too high. Twice as many bowed paths from another seed moved 48 barriers by a mean of 0.000 eV (0.0% of their mean size). Going from the one k-point to the mesh moved 1309 barriers of voids and vacancies by a mean of 0.05 eV (5% of their mean size), and a 3×3×3 mesh then moved 16 voids' barriers by a mean of 0.02 eV (1% of their mean size). VASP's r²SCAN, on the same structures, differed from 23 barriers by a mean of 0.005 eV (0.5% of their mean size). The test of a top's order left 13 voids' barriers unchanged, 12 of them in metallic glasses. Three more, in trial cells of nitrides, gave no comparison, as the repeat found a lower start. No larger cell was tried.", "the_host": {"cells": "3 periodic cells with no surface, chosen from four or five for a low energy and no strong Bragg peak, though so small a cell can be partly ordered or demixed. Learned potentials quenched them from the melt (NEP89, under 1 GPa, at about 4 and 60 K/ps). The learned PET-MAD-S 1.6 annealed each briefly and kept whichever of 770 or more local disturbances, swaps of unlike atoms among them, lowered it, and r²SCAN relaxed it to about zero stress. Such a glass can still settle further, and a deposited film can be more porous, less pure or crystalline.", "atoms_in_a_cell": {"Si": 25, "Ta": 75}, "in_r²SCAN_without_spin": {"density_g_cm3": 13.92, "one_cell's_rough_bulk_modulus_GPa": 210, "states_at_the_Fermi_level_per_eV_and_atom": 0.59, "mean_Bader_charges_e": {"Si": -1.31, "Ta": 0.44}}}, "over_the_hops": {"on_Ta_sites": {"substitution_energy_eV": {"count": 4, "mean": {"r²SCAN": 1.29, "PBEsol": 1.23, "RPBE": 1.45}, "r²SCAN's_range": [0.51, 1.95], "r²SCAN's_standard_error": 0.33, "methods'_agreement_beyond_0.05_eV": {"on_each_member's_sign": {"agree": 4, "disagree": 0}, "on_each_pair's_order": {"agree": 6, "disagree": 0}}}, "binding_to_the_vacancy_eV": {"count": 2, "mean": {"r²SCAN": 0.32, "PBEsol": 0.3, "RPBE": 0.35}, "r²SCAN's_range": [0.13, 0.51], "r²SCAN's_standard_error": 0.19, "methods'_agreement_beyond_0.05_eV": {"on_each_member's_sign": {"agree": 2, "disagree": 0}, "on_each_pair's_order": {"agree": 1, "disagree": 0}}}, "barrier_eV": {"count": 1, "mean": {"r²SCAN": 0.18, "PBEsol": 0.17, "RPBE": 0.15}, "methods'_agreement_beyond_0.05_eV": {"on_each_member's_sign": {"agree": 1, "disagree": 0}}}, "activation_over_the_host's_own_atom_eV": {"count": 1, "mean": {"r²SCAN": -0.78, "PBEsol": -0.71, "RPBE": -0.76}, "methods'_agreement_beyond_0.05_eV": {"on_each_member's_sign": {"agree": 1, "disagree": 0}}}}}, "hops": [{"hop": 1, "cell": 1, "between_sites_of": "Ta", "no_barrier": "From both sites the guest relaxed to within 1 Å of one place, so it makes no hop between them.", "substitution_energy_eV": {"r²SCAN": 0.51, "PBEsol": 0.51, "RPBE": 0.77}, "binding_to_the_vacancy_eV": {"r²SCAN": 0.51, "PBEsol": 0.49, "RPBE": 0.56}, "barrier_of_the_host's_own_atom_eV": {"r²SCAN": 0.08, "PBEsol": 0.02, "RPBE": 0.08}, "vacancy's_formation_energy_with_no_guest_eV": {"r²SCAN": 2.82, "PBEsol": 2.83, "RPBE": 2.61}, "in_r²SCAN": {"with_no_vacancy": {"distance_from_the_site_Å": 0.3, "neighbours": {"Si": {"count": 2, "shortest_Å": 2.77, "mean_Å": 2.79}, "Ta": {"count": 9, "shortest_Å": 2.76, "mean_Å": 2.94}}, "charge_e": -0.44, "volume_Å³": 19.0, "moment_μB": 0.0}, "at_the_start": {"neighbours": {"Si": {"count": 1, "shortest_Å": 2.73, "mean_Å": 2.73}, "Ta": {"count": 8, "shortest_Å": 2.86, "mean_Å": 3.0}}, "charge_e": -0.23, "volume_Å³": 20.5, "moment_μB": 0.0, "atoms_near": "Si -1.00 -1.57 -1.99; Ta 1.09 0.52 -2.59; Ta -2.27 0.33 1.73; Ta 2.42 1.45 0.56; Ta -1.75 -2.22 0.56; Ta 0.00 2.16 2.06; Ta 0.31 -1.32 2.67; Si -1.98 2.25 0.05; Ta 0.31 2.79 -1.25; Si 3.00 -0.81 -1.22; Ta -2.00 0.81 -2.70"}}}, {"hop": 2, "cell": 1, "between_sites_of": "Ta", "no_barrier": "From both sites the guest relaxed to within 1 Å of one place, so it makes no hop between them.", "no_binding": "The guest's places with and without the vacancy are 2.6 Å apart, so the difference between two sites would count as binding.", "doubts": ["At the start, the guest lies over 1 Å from its place in the hop of the host's own atom."], "substitution_energy_eV": {"r²SCAN": 1.95, "PBEsol": 1.82, "RPBE": 1.99}, "barrier_of_the_host's_own_atom_eV": {"r²SCAN": 0.61, "PBEsol": 0.51, "RPBE": 0.55}, "vacancy's_formation_energy_with_no_guest_eV": {"r²SCAN": 3.33, "PBEsol": 3.31, "RPBE": 3.03}, "in_r²SCAN": {"with_no_vacancy": {"distance_from_the_site_Å": 0.2, "neighbours": {"Si": {"count": 3, "shortest_Å": 2.55, "mean_Å": 2.65}, "Ta": {"count": 10, "shortest_Å": 2.84, "mean_Å": 3.13}}, "charge_e": -0.04, "volume_Å³": 18.1, "moment_μB": 0.0}, "at_the_start": {"neighbours": {"Si": {"count": 2, "shortest_Å": 2.63, "mean_Å": 2.76}, "Ta": {"count": 9, "shortest_Å": 2.8, "mean_Å": 3.08}}, "charge_e": -0.04, "volume_Å³": 19.2, "moment_μB": 0.0, "atoms_near": "Si -2.05 -1.52 0.63; Ta 1.80 1.36 1.65; Si -1.76 1.97 -1.16; Ta 0.97 2.44 -1.51; Ta -0.27 0.44 -2.99; Si 1.64 -2.40 -0.88; Ta -0.87 2.62 1.29; Ta 2.71 0.08 -1.43; Ta -1.14 -2.44 -1.50; Ta 2.62 -1.18 1.18; Ta 0.22 -2.73 1.56; Ta -3.20 0.91 0.64"}}}, {"hop": 3, "cell": 2, "between_sites_of": "Ta", "no_barrier": "From both sites the guest relaxed to within 1 Å of one place, so it makes no hop between them.", "no_binding": "The guest's places with and without the vacancy are 2.6 Å apart, so the difference between two sites would count as binding.", "doubts": ["At the start, the guest lies over 1 Å from its place in the hop of the host's own atom."], "substitution_energy_eV": {"r²SCAN": 0.98, "PBEsol": 0.97, "RPBE": 1.23}, "barrier_of_the_host's_own_atom_eV": {"r²SCAN": 0.41, "PBEsol": 0.32, "RPBE": 0.41}, "vacancy's_formation_energy_with_no_guest_eV": {"r²SCAN": 3.22, "PBEsol": 3.25, "RPBE": 3.02}, "in_r²SCAN": {"with_no_vacancy": {"distance_from_the_site_Å": 0.2, "neighbours": {"Si": {"count": 1, "shortest_Å": 2.5, "mean_Å": 2.5}, "Ta": {"count": 10, "shortest_Å": 2.66, "mean_Å": 2.96}}, "charge_e": -0.54, "volume_Å³": 18.7, "moment_μB": 0.0}, "at_the_start": {"neighbours": {"Si": {"count": 1, "shortest_Å": 2.77, "mean_Å": 2.77}, "Ta": {"count": 9, "shortest_Å": 2.75, "mean_Å": 3.03}}, "charge_e": -0.23, "volume_Å³": 19.8, "moment_μB": 0.0, "atoms_near": "Ta -0.29 -0.01 -2.74; Si -1.64 1.95 -1.08; Ta 1.91 1.49 1.59; Ta -1.18 0.27 2.64; Ta 2.35 -1.68 0.63; Ta -0.33 -2.52 1.58; Si 1.17 -0.78 2.67; Si -2.60 -1.30 1.10; Ta 1.04 2.54 -1.50; Ta -1.70 -2.38 -1.23; Ta 2.94 0.37 -1.23; Ta -0.80 2.94 1.17; Ta -2.99 -0.06 -1.98"}}}, {"hop": 4, "cell": 3, "between_sites_of": "Ta", "barrier_eV": {"r²SCAN": 0.18, "PBEsol": 0.17, "RPBE": 0.15}, "end_over_start_eV": {"r²SCAN": -0.49, "PBEsol": -0.44, "RPBE": -0.41}, "substitution_energy_eV": {"r²SCAN": 1.7, "PBEsol": 1.62, "RPBE": 1.8}, "binding_to_the_vacancy_eV": {"r²SCAN": 0.13, "PBEsol": 0.12, "RPBE": 0.13}, "activation_over_the_host's_own_atom_eV": {"r²SCAN": -0.78, "PBEsol": -0.71, "RPBE": -0.76}, "barrier_of_the_host's_own_atom_eV": {"r²SCAN": 0.83, "PBEsol": 0.76, "RPBE": 0.78}, "vacancy's_formation_energy_with_no_guest_eV": {"r²SCAN": 1.88, "PBEsol": 1.84, "RPBE": 1.73}, "log10_of_the_hop's_rate_per_s": {"100 °C": {"r²SCAN": 10.5, "PBEsol": 10.6, "RPBE": 10.8, "spread": 0.3}, "400 °C": {"r²SCAN": 11.8, "PBEsol": 11.9, "RPBE": 12.0, "spread": 0.2}}, "in_r²SCAN": {"with_no_vacancy": {"distance_from_the_site_Å": 0.2, "neighbours": {"Si": {"count": 4, "shortest_Å": 2.55, "mean_Å": 2.74}, "Ta": {"count": 9, "shortest_Å": 2.72, "mean_Å": 3.06}}, "charge_e": -0.1, "volume_Å³": 17.2, "moment_μB": 0.0}, "at_the_start": {"neighbours": {"Si": {"count": 3, "shortest_Å": 2.52, "mean_Å": 2.66}, "Ta": {"count": 7, "shortest_Å": 2.88, "mean_Å": 3.04}}, "charge_e": 0.07, "volume_Å³": 18.3, "moment_μB": 0.0, "atoms_near": "Si -0.17 -0.68 2.42; Si -0.28 -0.72 -2.47; Si 2.84 0.42 0.13; Ta -2.59 -0.49 1.16; Ta 1.19 2.63 0.53; Ta 2.09 -1.60 -1.39; Si -0.46 2.60 -1.46; Ta 1.81 1.22 -2.10; Ta -1.73 2.38 0.95; Ta -2.69 0.44 -1.45; Ta 1.97 -2.02 1.65; Ta 2.33 0.70 2.64"}, "at_the_top": {"neighbours": {"Si": {"count": 2, "shortest_Å": 2.49, "mean_Å": 2.5}, "Ta": {"count": 7, "shortest_Å": 2.81, "mean_Å": 3.12}}, "charge_e": 0.03, "volume_Å³": 19.2, "moment_μB": 0.0, "atoms_near": "Si -0.13 -0.02 -2.49; Si 0.03 0.12 2.51; Ta -2.48 0.25 1.29; Ta 2.29 -0.98 -1.34; Ta -2.49 1.12 -1.35; Ta 2.14 -1.36 1.74; Si 2.94 1.03 0.23; Ta 0.51 -3.22 -0.15; Ta 1.91 1.85 -1.99; Ta 1.27 3.17 0.63; Si -0.36 3.20 -1.34; Ta -1.61 3.03 1.04"}, "moving_most_across_the_top": "the guest", "at_the_end": {"neighbours": {"Si": {"count": 2, "shortest_Å": 2.63, "mean_Å": 2.71}, "Ta": {"count": 9, "shortest_Å": 2.75, "mean_Å": 3.06}}, "charge_e": -0.08, "volume_Å³": 19.4, "moment_μB": 0.0}, "jump_Å": 1.97, "neighbours_left_behind": 4, "other_atoms_that_moved_over_1_Å": [], "band": [[0.0, 0.0], [0.3, 0.09], [0.7, 0.16], [1.0, 0.08], [1.3, -0.1], [1.6, -0.34], [1.8, -0.5], [2.0, -0.54]], "moved_with_spin": false, "rise_in_the_cell's_pressure_from_start_to_top_GPa": 0.05, "estimated_change_at_a_relaxed_volume_eV": {"barrier": 0.0}}}], "run_times": ["r²SCAN relaxations and elastic bands in our DFT code, for a hop into a vacancy, 3 runs (99 atoms): 36 to 43 s each on one H200.", "searches for lower electronic states, and single points in r²SCAN, PBEsol and RPBE, in our DFT code, 6 runs (99 to 100 atoms): 44 to 132 s each on one H200.", "a search for paths on the learned potential PET-MAD-S 1.6, 4 runs (99 atoms): 245 to 573 s each on 4 vCPUs (AMD EPYC, Intel Xeon).", "r²SCAN relaxations and elastic bands in our DFT code, for a hop into a vacancy, 5 runs (99 atoms): 20 to 42 s each on one H100.", "searches for lower electronic states, and single points in r²SCAN, PBEsol and RPBE, in our DFT code, 9 runs (99 to 100 atoms): 50 to 142 s each on one H100.", "r²SCAN relaxations in our DFT code, of a guest on the host's site, 4 runs (100 atoms): 210 to 569 s each on 8 vCPUs (AMD EPYC, Intel Xeon).", "r²SCAN relaxation of an element's crystal in our DFT code, 2 runs (1 atoms): 11 to 19 s each on 8 vCPUs (AMD EPYC).", "PBEsol relaxation of an element's crystal in our DFT code, 2 runs (1 atoms): 8 to 16 s each on 8 vCPUs (AMD EPYC).", "RPBE relaxation of an element's crystal in our DFT code, 2 runs (1 atoms): 9 to 20 s each on 8 vCPUs (AMD EPYC)."]}